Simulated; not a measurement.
{"formula": "LaP3O9", "space_group": "Cc", "property": "refractive index and optical absorption", "method": {"name": "r²SCAN by independent particles, moved to HSE06's gap, without excitons, local fields, phonons or spin–orbit coupling", "program": "dft", "known_error": "In our tests on 54 crystals with direct gaps over 1.2 eV, it missed the refractive index measured below the gap by 3% on average, while Abbe numbers were about a quarter too high, and absorption near the edge was often only half the measured."}, "notes": ["r²SCAN misplaces the f levels of La, so the transitions from or to them are unreliable.", "The onsets share the error of HSE06's gap. In our tests on 19 crystals other than halides to which it gave over 6 eV, HSE06 missed the measured gap, mostly an edge of absorption, by 0.65 eV on average, and was usually too narrow.", "Coordinates of k are in the reciprocal axes of the conventional cell.", "The remaining notes are on the crystal's structure and ground state.", "The gap in r²SCAN is typically 20 to 30% too narrow, by our tests."], "caution": "Some of these results are doubtful; see the notes after them.", "values": {"refractive_index_at_long_wavelengths": 1.53, "electronic_permittivity": 2.35, "refractive_index_at_589_nm": 1.54, "refractive_index_at_589_nm_by_polarisation": {"along b": 1.54, "nearly perpendicular to the ab plane": 1.54, "at 4° from a": 1.55}, "birefringence_at_long_wavelengths": 0.015, "birefringence_at_589_nm": 0.016, "abbe_number": 75, "onset_of_direct_absorption_at_1_per_μm_eV": 7.61, "onset_above_band_gap_eV": 0.13, "onset_of_direct_absorption_at_10_per_μm_eV": 7.79, "direct_absorption_at_589_nm_per_μm": 0, "efficiency_of_an_ideal_solar_cell_0.5_μm_thick_by_direct_absorption_percent": 0.0}, "measured": ["Measured on La(PO3)3 (amorphous): refractive index 1.6 (at 546.06 nm, melt-quenched glass).", "Measured on La(PO3)3 (amorphous): refractive index 1.6 (at 546.1 nm)."], "structure": {"cell": {"a": 14.829, "b": 6.913, "c": 10.387, "beta": 127.85}, "sites": [["La", "4a", 0, 0.2304, 0], ["P", "4a", 0.1585, 0.4086, 0.8389], ["P", "4a", 0.2568, 0.0953, 0.7739], ["P", "4a", 0.339, 0.3943, 0.6543], ["O", "4a", 0.0865, 0.3095, 0.8738], ["O", "4a", 0.1014, 0.4971, 0.6753], ["O", "4a", 0.1375, 0.0297, 0.645], ["O", "4a", 0.2302, 0.4242, 0.4688], ["O", "4a", 0.258, 0.2649, 0.8799], ["O", "4a", 0.3055, 0.1943, 0.6891], ["O", "4a", 0.3426, 0.0503, 0.3896], ["O", "4a", 0.3483, 0.4498, 0.2611], ["O", "4a", 0.4408, 0.3606, 0.6605]], "relaxed_in": "r²SCAN", "starting_structure": "a guess, made by putting other elements into another crystal's structure, and relaxing or resizing it with learned potentials"}, "ground_state": {"method": "r²SCAN", "program": "dft", "energy_above_hull_meV_per_atom": 28, "magnetic_order": "none"}, "notes_on_the_results": {"notes": ["Every transition is moved up by 1.52 eV, which makes the least direct gap 7.53 eV, as in HSE06. The band gap in HSE06 is 7.48 eV, and without phonons nothing is absorbed between the two.", "The transition across r²SCAN's least direct gap, at a point near k = (0.42, 0, 0.22), is forbidden or nearly so: its Kane energy 2|p|²/m is under 0.01 eV. The first transition at that point whose mean Kane energy is 1 eV or more lies 1.92 eV higher.", "The polarisations' onsets lie close together: their spread, from where one reaches 1 per μm to where all do, is 0.04 eV.", "Up to 15 eV, the mean ε₂, smoothed by 0.1 eV, has peaks of 0.53 at 8.0 eV, 1.6 at 9.3 eV and 2.9 at 12.1 eV.", "Spin–orbit coupling, which is left out, narrows the band gap by 0.07 eV, and may move the onsets by as much.", "The remaining notes are on the crystal's structure and ground state.", "The crystal lies 28 meV per atom above another structure of this formula, a measured one (COD 1530369) in space group C222_1."]}, "run_times": {"this_property": ["HSE06 single point with band energies (26 atoms, 16 k-points, bands at 5 k-points): 35 s on 16 vCPUs (AMD EPYC).", "r²SCAN single point with independent-particle optics (26 atoms, 45 k-points, 196 bands, k·p interpolation between the k-points): 2.0 min on 4 vCPUs (AMD EPYC).", "r²SCAN single point with independent-particle optics (26 atoms, 45 k-points, 1 k-point for the optics, 82 empty bands): 62 s on 4 vCPUs (AMD EPYC).", "Together these used 21 vCPU-minutes."]}}